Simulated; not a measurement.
{"formula": "Ba3Cu4Si4", "space_group": "C2/m", "property": "orbital make-up of the electronic states", "method": {"name": "r²SCAN, with Löwdin's projections of the states", "program": "our DFT code", "known_error": "In our tests on 61 crystals, our DFT code and VASP agreed within 0.05 eV on a centre and 1 point on a share nine times in ten, but another choice of orbitals often changes a share by 10 to 60% of itself, and typically moves a centre by 0.1 eV, or by 0.3 for an early metal's d and 0.7 for a metal's p."}, "notes": ["Our DFT code projects the states on free atoms' orbitals, made orthogonal by Löwdin's method, and our own script averages over energy, so counts and shares are approximate.", "A shell's centre is the mean energy of the middle 80% of its filled states, over all its element's atoms, and its marks are the means around their 10% and 90% points. Its count includes its share of the bonds, so a formally empty shell has one too.", "Energies are from the Fermi level, and states are counted down to −12 eV, or −17 for Ba 5p and Si 3p. A shell may have gaps between its marks, so its centre is a mean and needn't be a level. Weight in a distant band can pull a mark far out, and the centre too.", "Densities of states are of both spins, and are converged to about 5%, except beside narrow peaks and in dips. Those at the Fermi level are averaged over about 0.1 eV, so beside a steep edge they take in its tail.", "The rest of the states lies in shells that aren't named, such as most elements' outer s, or in no orbital, as between the atoms. Most metals' empty p shells aren't projected on, so their neighbours' counts and shares take in part of that weight.", "The empty d shell of Ba is projected on for the shares, and not for the counts.", "The d shell of Ba is wide enough to take in part of the neighbours' states, so its weight at the Fermi level can be too high.", "These states are calculated without spin–orbit coupling, which would split Ba 5p."], "values": {"filled_shells": {"Ba 5p": {"electrons_per_atom": 6.0, "centre_eV": -13.2, "lower_mark_eV": -13.5, "upper_mark_eV": -12.1}, "Cu 3d": {"electrons_per_atom": 9.7, "centre_eV": -3.07, "lower_mark_eV": -3.8, "upper_mark_eV": -2.3}, "Si 3p": {"electrons_per_atom": 3.6, "centre_eV": -2.17, "lower_mark_eV": -5.4, "upper_mark_eV": -0.3}}, "states_at_the_fermi_level_per_eV_per_atom": 0.56, "mean_states_per_eV_per_atom_in_ranges_from_the_fermi_level": {"−1.5 to 0 eV": 0.59, "−0.3 to 0 eV": 0.69, "0 to 0.3 eV": 0.48, "0 to 1.5 eV": 0.41}, "shares_at_the_fermi_level_percent": {"Si 3p": 50, "Ba 5d": 28, "Cu 3d": 11, "the rest": 11}, "states_at_the_fermi_level_per_eV_per_atom_of_its_element": {"Ba 5d": 0.57, "Cu 3d": 0.16, "Si 3p": 0.77}}, "structure": {"cell": {"a": 24.705, "b": 4.253, "c": 4.752, "beta": 100.56}, "sites": [["Ba", "2a", 0, 0, 0], ["Ba", "4i", 0.3499, 0, 0.8603], ["Cu", "4i", 0.0993, 0, 0.6005], ["Cu", "4i", 0.2529, 0, 0.3161], ["Si", "4i", 0.2017, 0, 0.7159], ["Si", "4i", 0.4509, 0, 0.4542]], "relaxed_in": "r²SCAN", "starting_structure": "a calculated one from the Alexandria database"}, "ground_state": {"method": "r²SCAN", "program": "our DFT code", "energy_above_hull_meV_per_atom": 105, "magnetic_order": "none"}, "notes_on_the_results": {"notes": ["Within 1.5 eV of the Fermi level the density of states, per eV and atom and averaged over about 0.1 eV, is highest (0.73) at −0.30 eV. Within 1.5 eV of the Fermi level it is lowest (0.31) at +0.95 eV."]}, "run_times": {"this_property": ["Our DFT code, r²SCAN single point with density of states, 2 runs (11 atoms, 648 k-points, 3,584-point k-mesh for the density of states): 74 s to 2.7 min each on 16 vCPUs.", "Of these, the runs added for the analysis of the shells (methods run: r²SCAN) used 44 vCPU-minutes.", "Of these, the runs added for the analysis of the Fermi level (methods run: r²SCAN) used 20 vCPU-minutes.", "A calculation may also rest on runs that weren't added for it."]}}